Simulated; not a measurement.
{"formula": "MnTh2N3", "space_group": "Immm", "property": "phonon-limited electrical resistivity", "method": {"name": "Harmonic phonons and their coupling to each spin's electrons by linear response in PBEsol, without spin–orbit coupling, and then the Boltzmann equation with the spins held in the ground state's order, whose result our own script scales to the converged plasma energies", "program": "dft", "known_error": "It leaves out magnons and disorder of the spins, and in our tests it gave 0.24 to 0.79 times the measured resistivities of seven magnets that are ordered at 300 K, and Fe's current a polarisation of 21%, against 77% measured in a film (arXiv:2412.20531)."}, "notes": ["The mesh of phonons stands for a supercell 11 Å wide.", "The resistivity that is given without an axis is the inverse of the conductivity's mean over directions, any mean free path is a mean too, and each plasma energy a root mean square.", "Magnons and disorder of the spins are left out. They add to the resistivity and mix the two spins' currents, the more so the nearer the ordering temperature is, which isn't calculated here. Spin–orbit coupling, which mixes the spins, is left out too, and may matter with Th.", "A magnet's phonons are interpolated plainly, with no correction from the mesh for the Fermi surface, which can put λ a fifth or more off.", "These numbers are for spins that are held in order, which can itself make directions differ. If the real crystal orders only below 300 K, or not at all, then at 300 K its current isn't polarised, and any disordered moments may scatter more than the phonons do.", "It's in PBEsol since we don't run r²SCAN's linear response on magnets.", "The remaining notes are on the crystal's structure and ground state.", "r²SCAN can give a metal moments that are too large, or that the real one lacks, and can choose the wrong order."], "caution": "Some of these results are doubtful; see the notes after them.", "values": {"resistivity_300K_microohm_cm": 46, "principal_resistivity_300K_microohm_cm": [32, 33, 260], "current_weighted_mean_free_path_300K_nm": 11, "size_of_the_currents_spin_polarisation_percent": 0, "carriers_by_spin": {"each": {"plasma_energy_eV": 1.3, "states_at_fermi_level_per_eV_per_atom": 0.1, "electron_phonon_coupling_lambda": 0.16, "transport_electron_phonon_coupling": 0.16}}}, "structure": {"cell": {"a": 3.561, "b": 3.805, "c": 12.781}, "sites": [["Mn", "2a", 0, 0, 0], ["Th", "4i", 0, 0, 0.3546], ["N", "2d", 0.5, 0, 0.5], ["N", "4i", 0, 0, 0.1633]], "relaxed_in": "r²SCAN", "starting_structure": "a calculated one from the Materials Project"}, "ground_state": {"method": "r²SCAN", "program": "dft", "energy_above_hull_meV_per_atom": 0, "magnetic_order": "antiferromagnetic"}, "notes_on_the_results": {"notes": ["The values aren't for the structure given, but for the one to which it relaxes again in PBEsol, where its volume is 3.6% smaller. The moments within its atoms' spheres are 29% below the ground state's.", "The two spins conduct alike along every direction, so the current isn't polarised.", "Any mean free path isn't scaled to the converged plasma energies, and its convergence wasn't checked. With an eighth of the points on the mesh for the Fermi surface, the resistivity differs by up to 3%. For any spin that carries much of the current, the full mesh's density of states is within 3% of the converged one. The phonons' own mesh wasn't refined. At q = (0, 0, 1), q = (0, 0.25, 0.75), q = (0.5, 0, 0.5) and q = (0.5, 0.25, 0.25) in the reciprocal axes of the cell that is given, where a distortion would double the magnetic cell, the phonons are merely interpolated, so an instability there could be missed."]}, "run_times": {"this_property": ["PBEsol single point (12 atoms, 60 k-points, spin-polarised): 12 s on 4 vCPUs (Intel Xeon).", "PBEsol single point (12 atoms, 540 k-points, spin-polarised): 36 s on 16 vCPUs (Intel Xeon).", "PBEsol relaxation (12 atoms, 240 k-points, spin-polarised, 6 steps): 20 s on 16 vCPUs (Intel Xeon).", "PBEsol DFPT electron–phonon coupling with its ground state and Boltzmann resistivity (12 atoms, 270 k-points, 10-point q-mesh, 5,120-point fine k- and q-mesh, spin-polarised): 54 min on 60 vCPUs (AMD EPYC).", "Together these used 54 vCPU-hours."]}}